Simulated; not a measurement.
{"film": "amorphous In₂O₃", "guest": "Pd", "charge": "+2", "method": "Plane-wave PAW DFT in our DFT code, at Γ, in fixed periodic cells with one added atom of the guest. Many starts were proposed by a learned potential, and r²SCAN found every structure here, with a cutoff of 330 eV, coarse grids and a held total spin. Energies are single points at those structures, with a free spin and the program's search for lower electronic states, in r²SCAN, r²SCAN+rVV10 and PBEsol at 570 eV, and in HSE06 and DD-PBE0 at 510 eV. (The cutoffs are smooth, and the program's warnings quote their upper ends, 10% higher.) Another method may prefer another site, spin or path than r²SCAN's. DD-PBE0 is PBE0 with 1/ε∞ of exact exchange, here 0.23. A full shell with a wide gap was tested for a magnetic state only in r²SCAN. There is no spin–orbit coupling, and no thermal or zero-point term. A cell's highest filled and lowest empty Kohn–Sham levels are given where they lie at the guest, shifted for its images, which can put them outside the gap.", "cells": "The film is modelled by 6 periodic cells, with no surface, which were chosen from 8 for a low energy and a wide gap. First the learned potential PET-MAD-S 1.6 quenched them from the melt at a median rate of about 60 K/ps, with springs to keep hot anions from pairing. r²SCAN, in an earlier build of our DFT code, then aged each by keeping whichever of over 100 local disturbances lowered it, and r²SCAN+rVV10 relaxed it to zero stress. This record uses 2 of them.", "check_against_measurements": "This film and charge haven't been checked. In the method's main check, which it missed, singly charged ions' barriers in SiO₂ and As₂Se₃ were about a quarter too low. Six looser comparisons were from 56% too low to 31% too high, and four disputed or doubtful measurements were missed by factors of 2 to 9.", "known_errors": "Cells' barriers scatter by a median 21% of their mean. A missed chain leaves a barrier too high, and a missed site too low. Searched twice as hard from another seed, 11 barriers under 2.8 eV moved by a mean of 7% (37% at worst). Higher ones are usually too high: 11 moved by a mean of 12% (39% at worst), mostly downwards. The RPA, at r²SCAN's structures, differed from 113 full shells' barriers by a mean of 4%, and VASP's r²SCAN from 14 barriers by 1%. In cells four times as large, 9 barriers at charge +1 moved by a mean of 1.4%, and 3 other saddles weren't found again. Real films have rarer and deeper traps, and other defects, than a few small cells do.", "film_alone": {"atoms_in_a_cell": {"In": 42, "O": 63}, "density_g_per_cm3": 7.13, "r²SCAN_permittivity_at_Γ_as_a_median_of_three_cells": {"static": 15.25, "optical": 4.4}, "gap_at_Γ_eV": {"r²SCAN": 1.14, "r²SCAN+rVV10": 1.1, "PBEsol": 0.56, "HSE06": 2.1, "DD-PBE0": 2.64}}, "definitions": "A cell's barrier is the highest top on the lowest chain of hops found that takes the guest from its lowest site to a site at least 10 Å away, and counts from the lowest site. The search, in r²SCAN, pulled the guest from the low sites in many directions, ran elastic bands between some of them, converged the saddles that mattered, and relaxed to both sides of each. The other methods were run only at the first site and r²SCAN's one or two highest tops, so they can miss their own highest. It's that atom's own barrier, with no field and no other defect. The charge is the whole cell's, and the barrier has no correction for its images. The film's strain energy is that of its atoms as they stand, with the guest taken away, over the untouched film. Its lasting change compares the last site with the first, each emptied and relaxed. Two of the film's atoms count as bonded up to 0.33 Å over their covalent radii's sum, unless both are Si, Ge, B or P and they share two or more N, O or C neighbours. A bond is listed as broken or made only if their distance also changes by over 0.5 Å, and a metal's contacts with metals, Si or Ge aren't listed.", "this_charge's_mean_energy_over_the_stablest_at_mid-gap_eV": {"r²SCAN": 0.0, "HSE06": 0.0}, "methods_spread_percent_of_r²SCAN's": 10, "methods_agree_on_the_cells'_order": true, "rates": {"about": "log₁₀ of the rate a second of such a move, from each method's mean barrier, with an assumed prefactor of 10¹³ a second, no field, and the film and the charge unchanged. An error of 0.2 eV is 1.5 powers of ten at 400 °C.", "100 °C": {"r²SCAN": -30.9, "r²SCAN+rVV10": -30.6, "PBEsol": -28.5, "HSE06": -32.8, "DD-PBE0": -32.5, "r²SCAN's_slowest_and_fastest_cells": [-43.3, -18.5]}, "400 °C": {"r²SCAN": -11.3, "r²SCAN+rVV10": -11.2, "PBEsol": -10.0, "HSE06": -12.4, "DD-PBE0": -12.2, "r²SCAN's_slowest_and_fastest_cells": [-18.2, -4.4]}}, "by_cell": {"cell 1": {"search": "11 paths that a learned potential proposed, 428 pulls and 25 bands met 230 sites and 58 converged saddles, in 15,819 force calls, of which the last 3,943 gained little or nothing.", "barrier_eV": {"r²SCAN": 2.33, "r²SCAN+rVV10": 2.31, "PBEsol": 2.17, "HSE06": 2.52, "DD-PBE0": 2.48}, "r²SCAN": {"lowest_site": {"film's_bonds_changed": {"broken": {"In–O": 3}, "made": {"In–O": 1}}, "neighbours_Å": "O 1.99, O 2.01, O 2.03, O 2.03, In 2.58", "guest's_Bader_charge_e": 0.78, "cell's_moment_μB": 0, "highest_filled_level": {"over_the_film's_valence_edge_eV": -0.1, "share_on_the_guest": 0.35}, "film's_strain_energy_eV": 3.19}, "highest_top": {"distance_from_the_lowest_site_Å": 3.2, "film's_bonds_changed_since_then": {"broken": {"In–O": 2}, "made": {"In–O": 4}}, "neighbours_Å": "O 1.89, O 1.99, O 2.21, O 2.43, O 2.46, In 2.60, In 2.78", "guest's_Bader_charge_e": 0.75, "cell's_moment_μB": 0, "highest_filled_level": {"over_the_film's_valence_edge_eV": 0.39, "share_on_the_guest": 0.45}, "film's_strain_energy_eV": 4.19, "atoms_within_3.6_Å_of_the_guest_xyz": "O -1.73 0.57 -0.50; O -0.46 0.22 1.92; O 1.51 -1.30 0.97; O 2.28 0.74 -0.44; O 0.36 0.02 -2.43; In 2.02 -1.25 -1.07; In 2.06 0.76 1.70; In -0.16 -2.03 2.08; O -1.22 -2.67 0.39; In -2.37 1.48 1.34; In -1.46 1.01 -2.54; In -2.83 -1.37 -0.67; O 0.90 -2.63 -2.26"}, "hops": [{"guest_moves_Å": 3.4, "film's_largest_move_Å": 1.4, "lesser_sites_passed": 3}, {"neighbours_at_the_top_Å": "O 1.89, O 1.99, O 2.21, O 2.43, O 2.46, In 2.60, In 2.78", "neighbours_there_Å": "O 1.98, O 2.02, O 2.02, O 2.03, In 2.61, O 2.64", "guest_moves_Å": 2.8, "film's_largest_move_Å": 1.5, "lesser_sites_passed": 3}, {"neighbours_there_Å": "O 1.98, O 2.01, O 2.03, O 2.13, In 2.62", "guest_moves_Å": 2.1, "film's_largest_move_Å": 1.6, "lesser_sites_passed": 3}, {"guest_moves_Å": 2.9, "film's_largest_move_Å": 1.6, "lesser_sites_passed": 3}, {"neighbours_there_Å": "O 1.98, O 2.00, O 2.08, O 2.12, In 2.49, O 2.60, In 2.69", "guest_moves_Å": 1.9, "film's_largest_move_Å": 0.9, "lesser_sites_passed": 1}, {"guest_moves_Å": 3.6, "film's_largest_move_Å": 1.7, "lesser_sites_passed": 6}], "film's_bonds_changed_at_the_end": {"broken": {"In–O": 6}, "made": {"In–O": 5}}, "lasting_change_in_the_film_eV": 0.0}}}, "doubts": ["Some of these results are doubtful; see the notes after them."], "notes_on_the_results": {"doubts": ["At the highest top in cell 2, the state in PBEsol has opposite spins on different atoms, but the structure was found without spin.", "In cell 2 the guest leaves the film damaged, so a lower way probably exists, which may be a collective one."]}, "run_times": ["further relaxations at one charge, in r²SCAN at the searches' cutoff, in our DFT code, 2 runs (106 atoms): 83 to 89 s each on one H100.", "a stretch of the search for hops, in r²SCAN at the searches' cutoff, in our DFT code, 6 runs (106 atoms): 467 to 2,095 s each on one H100.", "searches for saddles and their ends with a learned potential, and not DFT, 4 runs (106 atoms): 434 to 665 s each on one shared H100.", "saddles from proposed paths, in r²SCAN at the searches' cutoff, in our DFT code, 2 runs (106 atoms): 172 to 203 s each on one H100.", "bands that could complete a lower chain, in r²SCAN at the searches' cutoff, in our DFT code, 2 runs (106 atoms): 51 to 63 s each on one H100.", "single points in r²SCAN, with the search for lower states, in our DFT code, 7 runs (105 to 106 atoms): 171 to 1,120 s each on 8 vCPUs (AMD EPYC 9755).", "single points in r²SCAN, then r²SCAN+rVV10, then PBEsol, with the search for lower states, in our DFT code, 6 runs (106 atoms): 268 to 951 s each on 8 vCPUs (AMD EPYC 9755).", "single points in HSE06, then DD-PBE0, with the search for lower states, in our DFT code, 6 runs (106 atoms): 34 to 84 s each on one H100.", "relaxations of the film with the guest taken out, in r²SCAN at the searches' cutoff, in our DFT code, 2 runs (105 atoms): 370 to 564 s each on 4 vCPUs (AMD EPYC 9755)."]}